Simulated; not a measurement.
{"formula": "RbAcTiO4", "space_group": "P2_1/m", "property": "effective masses", "method": {"name": "r²SCAN without spin–orbit coupling or phonons, as the bare bands' conductivity masses, averaged over each edge's carriers at 300 K", "program": "The DFT code and BoltzTraP2 26.3.1"}, "notes": ["A carrier's mass is the harmonic mean over directions.", "The distance to the next band is the least at one k-point, among the states within 0.1 eV of the edge.", "Spin–orbit coupling on its heavy atoms can change the masses markedly.", "Values are capped at 50 mₑ. A heavier mass is only rough, and the interpolation's noise can make it far too light.", "Coordinates of k are in the reciprocal axes of the conventional cell.", "The remaining notes are on the crystal's structure and ground state.", "In a wide-gap oxide of Ti, V, Nb, Ta, Mo or W, the gap in r²SCAN is typically 0 to 15% below the measured edge of absorption, by our tests."], "caution": "Some of these results are doubtful; see the notes after them.", "values": {"electron_mass_mₑ": 0.72, "electron_masses_by_direction_mₑ": {"along b": 0.64, "at 22° from the normal to the bc plane": 0.65, "at 15° from [10−1]": 0.93}, "electron_density_of_states_mass_mₑ": 0.71, "effective_density_of_conduction_states_at_300_K_per_cm3": 1.5e+19, "conduction_bottom_at": "Γ", "distance_to_the_next_conduction_band_eV": 0.92, "hole_mass_mₑ": 7.4, "hole_masses_by_direction_mₑ": {"along b": 4.0, "along a": 6.6, "normal to the ab plane": "over 50"}, "hole_density_of_states_mass_mₑ": 12, "effective_density_of_valence_states_at_300_K_per_cm3": 1.1e+21, "valence_top_at": "near k = (0, 0.25, 0)", "distance_to_the_next_valence_band_eV": 0.0}, "structure": {"cell": {"a": 6.469, "b": 6.037, "c": 8.065, "beta": 94.75}, "sites": [["Rb", "2e", 0.1247, 0.25, 0.3773], ["Ac", "2e", 0.2959, 0.25, 0.9303], ["Ti", "2e", 0.7915, 0.25, 0.8477], ["O", "2e", 0.9328, 0.25, 0.0477], ["O", "2e", 0.9972, 0.25, 0.7068], ["O", "4f", 0.3899, 0.5169, 0.1587]], "relaxed_in": "r²SCAN", "starting_structure": "a calculated one from the Alexandria database"}, "ground_state": {"method": "r²SCAN", "program": "dft", "energy_above_hull_meV_per_atom": 96, "magnetic_order": "none"}, "notes_on_the_results": {"notes": ["Holes, whose edge lies at a point near k = (0, 0.25, 0): 4.02 mₑ along b, 6.57 along a and 650 normal to the ab plane, with a harmonic mean of 7.45. Their density-of-states mass, with all bands and valleys, is 12.1 mₑ. At the edge's own wavevector, the next band lies 0.25 eV lower. Among the states within 0.1 eV of the edge, that vertical distance falls to zero."], "on_the_method": {"known_error": "We have no test on bands as narrow as its holes', whose masses depend strongly on the functional, and whose real carriers often hop as small polarons, while in our tests the electrons' masses of 12 semiconductors were 8% off HSE06's."}}, "run_times": {"this_property": ["r²SCAN single point with band energies, 5 runs (14 atoms, 36 k-points): from 23 s (bands at 53 k-points) to 45 s (bands at 288 k-points) on 16 vCPUs (Intel Xeon), summing to 2.9 min.", "BoltzTraP2, band interpolation and Boltzmann transport (14 atoms, 6 bands, 557 irreducible k-points): 8 s on 4 vCPUs (AMD EPYC).", "Together these used 46 vCPU-minutes."]}}